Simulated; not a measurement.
{"formula": "K3NiO2", "space_group": "P4_12_12", "property": "band gap", "method": {"name": "HSE06, without phonons or spin–orbit coupling", "program": "dft", "known_error": "In our tests on 44 magnetic insulators of 3d metals, HSE06 missed the measured gap, mostly an edge of absorption, by 0.7 eV on average, and was usually too wide."}, "notes": ["The least direct gap is taken within one spin.", "HSE06's band edges were sought on its k-mesh, at points where the ground state's bands lie at or near their edges, and where its own levels pointed to a narrower gap. So a place that symmetry doesn't fix is usually taken from those bands, and is only rough.", "Excitations within a partly filled d shell can absorb light far below this gap.", "Coordinates of k are in the reciprocal axes of the conventional cell.", "The remaining notes are on the crystal's structure and ground state.", "r²SCAN can choose the wrong magnetic order, or give one to a crystal that really has none."], "caution": "The crystal's structure or ground state is in some doubt; see the notes after the results.", "values": {"band_gap_eV": 2.69, "gap_type": "between opposite spins", "valence_top_at": "Γ", "conduction_bottom_at": "Γ", "least_direct_gap_eV": 3.1, "least_direct_gap_at": "near k = (0.14, 0.14, 0)", "sizes_of_the_largest_moments_within_atomic_spheres_μB": {"Ni": 0.9}}, "structure": {"cell": {"a": 6.022, "c": 13.744}, "sites": [["K", "4a", 0.0568, 0.0568, 0], ["K", "8b", 0.0232, 0.4771, 0.6247], ["Ni", "4a", 0.5041, 0.5041, 0], ["O", "8b", 0.1987, 0.2116, 0.2382]], "relaxed_in": "r²SCAN", "starting_structure": "a measured one from the Crystallography Open Database"}, "ground_state": {"method": "r²SCAN", "program": "dft", "energy_above_hull_meV_per_atom": 0, "band_gap_eV": 0.84, "magnetic_order": "ferromagnetic", "kind_of_order_is_decided_in_this_method": false}, "notes_on_the_results": {"notes": ["The valence top is in the minority spin, and the conduction bottom in the other.", "The remaining notes are on the crystal's structure and ground state.", "The magnetic order is undecided, since the lowest states are too close to rank with confidence.", "The gap depends on the order: in r²SCAN and on the same k-points, another state, with opposed spins and no net moment, has a gap that is 0.08 eV wider."]}, "run_times": {"this_property": ["HSE06 single point with band energies, 2 runs (24 atoms, 16 k-points, spin-polarised): 67 s (bands at 3 k-points) and 75 s (bands at 1 k-point) on 16 vCPUs (AMD EPYC)."]}}